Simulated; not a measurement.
{"formula": "LaNi4Rh", "space_group": "Cmmm", "property": "surface energy and work function", "of": {"face": "(1 1 0)", "terminations": ["Ni, with NiRh at 0.78 Å beneath it as cut", "LaNi, with Ni at 1.37 Å beneath it as cut"]}, "method": {"name": "r²SCAN on a slab", "program": "dft", "known_error": "In our r²SCAN tests on four faces of Fe and Ni, work functions were 0.25 to 1.0 eV too low, and Fe's mean surface energy matched measurement; other magnets' are untested."}, "notes": ["The slab was started in the crystal's magnetic order, and no other was tried at the face.", "The surface stress is rough: in our test on one face of a metal, it went from 0.8 to 1.9 N/m with the mesh and the thickness.", "The moments are sizes, for each element's outermost atoms, however deep those lie. Each is within a sphere whose radius is about 0.4 of its atom's shortest bond, so a change in that bond at the face changes the value by that alone.", "The cut breaks 24.4 La–Ni (2.88 to 3.25 Å), 19.5 Ni–Ni (2.42 to 2.74 Å), 9.8 La–Rh (3.15 Å) and 4.9 Ni–Rh (2.57 Å) bonds per nm², for the two new faces together.", "The slab's two sides differ, so its energy and stress are their means, and any pair of numbers is in the order of the terminations.", "The slab is bare and stoichiometric. A learned potential (PET-OMat) chose its cut and starting positions, from which r²SCAN relaxed it, with its middle held. A reconstruction may have been missed, and no other thickness was tried.", "The remaining notes are on the crystal's structure and ground state.", "r²SCAN can give a metal moments that are too large, or that the real one lacks, and can choose the wrong order."], "structure": {"cell": {"a": 4.885, "b": 9.048, "c": 3.984}, "sites": [["La", "2a", 0, 0, 0], ["Ni", "4f", 0.25, 0.25, 0.5], ["Ni", "4i", 0, 0.3186, 0], ["Rh", "2c", 0.5, 0, 0.5]], "relaxed_in": "r²SCAN", "starting_structure": "a calculated one from the Materials Project", "slab": {"atoms": 18, "thickness_A": 12.9, "surface_cell": {"a": 3.98, "b": 5.14, "gamma": 90.0}}}, "values": {"mean_surface_energy_J_per_m2": 1.87, "work_function_eV": [4.93, 3.15], "mean_tensile_surface_stress_averaged_over_directions_N_per_m": 1.5, "outer_atoms_move_out_from_slab_middle_A": [{"Ni": -0.24}, {"La": -0.12, "Ni": -0.07}], "moment_within_spheres_of_topmost_atoms_μB": [{"Ni": 0.93, "Rh": 0.72}, {"Ni": 0.55, "Rh": 0.3}], "their_moment_within_spheres_in_the_crystal_μB": [{"Ni": 0.52, "Rh": 0.36}, {"Ni": 0.62, "Rh": 0.36}]}, "ground_state": {"method": "r²SCAN", "program": "dft", "energy_above_hull_meV_per_atom": 6, "magnetic_order": "ferromagnetic"}, "notes_on_the_results": {"notes": ["Another cut of this face gives 1.93 J/m²."]}, "run_times": {"this_property": ["The learned potential PET-OMat, first guess at the structure, which DFT may not use (6 atoms): 10 s on 4 vCPUs (AMD EPYC).", "The learned potential PET-OMat, screening and relaxations of candidate slabs, 3 runs (at most 96 atoms): from 41 s (1 face) to 2.3 min (12 faces) on 16 vCPUs, summing to 3.6 min.", "r²SCAN relaxation in a fixed cell, 4 runs (spin-polarised, cell with vacuum): from 56 s (18 atoms, 64 k-points, 5 steps) to 4.3 min (36 atoms, 36 k-points, 5 steps) on 16 vCPUs, summing to 11 min.", "r²SCAN single point, 8 runs (spin-polarised): from 38 s (6 atoms, 2,464 k-points) to 6.5 min (36 atoms, 81 k-points, cell with vacuum) on 16 vCPUs (Intel Xeon), summing to 17 min.", "Together these used 8.6 vCPU-hours.", "These runs were for 4 cuts of its faces together."]}}